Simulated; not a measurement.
{"material": "CuAl₂", "family": "compounds of solder joints and wire bonds", "design": {"compound": "CuAl2", "pad": "Cu", "solder": "Al"}, "formula": "CuAl2", "started_from": "a measured structure of the plain compound (Meetsma et al., Journal of Solid State Chemistry, 1989; Crystallography Open Database 9012196)", "space_group_of_that_start": "I4/mcm", "method": "r²SCAN, at 0 K, with the cell and atoms relaxed and without spin–orbit coupling", "check_against_measurements": {"summary": "For plain compounds the change of volume passed its check against diffraction, where differences between two missed by 1.6 percentage points (root mean square, 106 crystals), or 2.1 for those of Fe and Co (19). Differences in the heat missed calorimetry's by 11 kJ for each mole of atoms on 44 crystals, and by 9 on 8 of Fe and Co. Young's modulus was compared with measurements on 15, one of them calculated in another structure, while Fe₃Al, tried later, gave no value. The energy above rivals is unchecked.", "properties": {"change of volume": {"bar": "met", "least_change_taken_as_resolved": "2.2 percentage points"}, "heat of reaction": {"bar": "missed, with an error in a change of 11 kJ for each mole of atoms, against a bar of 8 and 27 for predicting no change", "least_change_taken_as_resolved": "11.1 kJ/mol of atoms"}, "Young's modulus": {"bar": "missed, with an error in a ratio of a factor of 1.33, against a bar of 1.22 and 1.58 for predicting no change", "least_change_taken_as_resolved": "34%"}}}, "warnings": "The compound is in the lowest of the ordered structures that were tried, which isn't always the one that is known, and it may form only when hot or under pressure. Most measured compounds of Cu, Ni, Fe and Co give out more heat than is calculated, so a positive heat needn't mean that one doesn't form. The rivals are the elements and a list of binary compounds, calculated in the same way, with no solid solutions or ternary compounds. Phonons aren't tested.", "volume_change_on_forming_from_the_solid_elements_percent": -0.16, "heat_of_formation_kJ_per_mole_of_atoms": -15.41, "energy_above_its_rivals_kJ_per_mole_of_atoms": 0.11, "rivals_lowest_mixture_by_shares_of_the_atoms": {"Al": 0.167, "Cu2Al3": 0.833}, "largest_move_of_an_atom_on_relaxing_angstrom": 0.01, "largest_strain_of_the_cells_shape_percent": 0.3, "passes_the_test_of_stability": true, "test_of_stability": "On relaxing, no atom moves by over 0.6 Å and the cell's shape strains by at most 12%. The crystal also lies at most 5 kJ for each mole of atoms above its rivals, or, if the compound without additives already lies above its own rivals, at most 5 kJ more than that.", "volume_cubic_angstrom_per_atom": 14.399, "density_g_per_cm3": 4.517, "structure_before_relaxing": {"cell_angstrom": [[-3.0335, 3.0335, 2.4385], [3.0335, -3.0335, 2.4385], [3.0335, 3.0335, -2.4385]], "symbols": ["Cu", "Cu", "Al", "Al", "Al", "Al"], "fractional_positions": [[0.25, 0.25, 0.0], [0.75, 0.75, 0.0], [0.6581, 0.1581, 0.8162], [0.3419, 0.8419, 0.1838], [0.1581, 0.3419, 0.5], [0.8419, 0.6581, 0.5]]}, "structure_after_relaxing": {"cell_angstrom": [[-3.0003, 3.0003, 2.3994], [3.0003, -3.0003, 2.3994], [3.0003, 3.0003, -2.3994]], "symbols": ["Cu", "Cu", "Al", "Al", "Al", "Al"], "fractional_positions": [[0.25, 0.25, 0.0], [0.75, 0.75, 0.0], [0.65919, 0.15919, 0.81838], [0.34081, 0.84081, 0.18162], [0.15919, 0.34081, 0.5], [0.84081, 0.65919, 0.5]]}, "hill_moduli_GPa": {"young": 115.2, "bulk": 114.3, "shear": 43.3}, "elastic_constants_in_the_relaxed_structures_axes_GPa": [[190.2, 84.6, 69.2, -0.0, -0.0, -0.0], [84.6, 190.2, 69.2, -0.0, -0.0, -0.0], [69.2, 69.2, 202.0, 0.0, -0.0, -0.0], [-0.0, -0.0, 0.0, 29.0, -0.0, -0.0], [-0.0, -0.0, -0.0, -0.0, 29.0, -0.0], [-0.0, -0.0, -0.0, -0.0, -0.0, 50.6]], "elasticity": "Voigt order xx, yy, zz, yz, xz, xy, with engineering shears, from stresses under strains of about 1% with the atoms relaxed. The moduli are Hill's means for random grains.", "run_times": ["r²SCAN relaxation of the cell (6 atoms): 90 s on 4 vCPUs (Intel Xeon).", "r²SCAN relaxation of the cell (6 atoms): 55 s on 16 vCPUs (AMD EPYC).", "r²SCAN relaxation in a strained cell, 6 runs (6 atoms): 62 to 182 s each on 16 vCPUs (AMD EPYC, Intel Xeon).", "r²SCAN bands in the DFT code (6 atoms): 29 s on 16 vCPUs (Intel Xeon)."]}